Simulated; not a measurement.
{"defect": "a vacancy of N", "passivant": "H", "place": "1.4 Å into the Al₀.₂₅Ga₀.₇₅N from interface 1, the metal face, (0001), of Al₀.₂₅Ga₀.₇₅N under Si₃N₄", "stack": "Si₃N₄ on the polar faces of Al₀.₂₅Ga₀.₇₅N", "series": ["the passivants of one N vacancy (at N133, a vacancy of N) in a stack of Si₃N₄ on the polar faces of Al₀.₂₅Ga₀.₇₅N, by the passivant", "H at the N vacancy of Al₀.₂₅Ga₀.₇₅N in a stack of Si₃N₄ on the polar faces of Al₀.₂₅Ga₀.₇₅N, by its depth at interface 1, the metal face, (0001), of Al₀.₂₅Ga₀.₇₅N under Si₃N₄", "H, at the vacancy that N133 leaves in a stack of Si₃N₄ on the polar faces of Al₀.₂₅Ga₀.₇₅N, and in stacks of the same bonding, by the channel's share of Al"], "model": "The clean cell has 292 atoms and is 11.5 × 11.5 Å in the plane. It repeats 12 Å of Al₀.₂₅Ga₀.₇₅N and 11 Å of amorphous Si₃N₄, with no vacuum. In the plane the Al₀.₂₅Ga₀.₇₅N has r²SCAN's lattice constant of GaN (a = 3.184 Å). About a quarter of each plane's cations are Al, at random, but its band edges are an ordered alloy's. The film is one small network of about 3.0 g/cm³, which stands in for the glass. 10% of its atoms are H, which its band edges and permittivity leave out. Interface 1 has ten Ga–N and three Al–N bonds to the film. Interface 2 has seven N–Si bonds to the film, with three threefold N atoms left unbonded to it. Both faces' bonding was chosen by counting electrons, to fill every bond and to offset the crystal's polarisation. In r²SCAN the highest filled level, which lies mostly on N in the film, is 0.5 eV over the channel's valence edge. The cell has one twofold N atom, five fourfold N atoms and one fivefold Si atom. The cell has the bonds of a model of Si₃N₄ on the polar faces of GaN. That is one of 48 networks that were annealed by switching bonds under a model of springs, with 21 H atoms on chosen sorts of site. The learned potential PET-MAD relaxed the lowest, and r²SCAN chose among eight for a low energy, a clean gap, a small field in the channel and a usual density. The cell was aged until 47 anneals and pushes with PET-MAD proposed nothing that r²SCAN put 0.01 eV lower. r²SCAN then relaxed its atoms and its period. A real interface has many local structures, and this is only one.", "method": "Plane-wave PAW DFT in our DFT code, with waves that fade out about a cutoff of 510 eV and end at 561, the one k-point (¼, ¼, ¼) and 0.01 eV of Gaussian smearing. The meta-GGA r²SCAN and the screened hybrid HSE06 each relaxed all the atoms, at a fixed lattice. The learned potential PET-MAD, which knows no charge, relaxed 86 starts of the bare defect and 40 with the passivant, and proposed their forms. Rough neutral single points, and then the relaxed states' orbitals, suggested which charges could be stable with the Fermi level between about 0.0 and 5.2 eV on HSE06's scale below. No charge past ±4 was tried, nor past ±2 in a cell that differs from the clean one only by an O atom or an added H. r²SCAN relaxed the likeliest forms, and any that were built by rule, with the charge +3, +2, +1, 0, −1, −2, −3 or −4 when bare and +4, +3, +2, +1, 0, −1, −2, −3 or −4 with the passivant. In each charge that the bare defect or the passivated one held, it also relaxed any new form among the lowest two that another learned potential found from those forms and 32 or more distortions. For the bare and the passivated defect that search had two rounds, whose starts and forms are counted together, repeats included. The second had more and other distortions, and handed up to twice as many forms to r²SCAN. Since the first binding energies suggested that the two cells had settled differently, each was then also started from the other's stable states, with the passivant taken out or put in as ions. At the last, a form in which the passivant had left the vacancy also counted if its charge lay at either of them. Where the passivant lay over 1.2 Å above or below the vacancy, and the fitted dipole put the charge towards that, the model of the images was centred where that dipole was least, of five points from one to the other. At the last, one or more charges were also relaxed from the next charge's atoms. HSE06 relaxed the lowest of them, and further starts. Each charge's lowest state was then solved again with a free spin and a search for lower electronic states. A charge counts only if it stays at the defect, and its periodic images are removed by this study's own solution of Komsa and Pasquarello's model for layered dielectrics. The single points are only of the charges that HSE06 holds. So small a cell can't show a shallow level. A layer's band edges are calculated apart, in the same functional on a k-mesh, and lined up by the potential at its inner atoms. They are the bulk material's, and lack a thin layer's confinement, though a monolayer's are those of the lone sheet. A crystal's have r²SCAN's shift from spin–orbit coupling, which nothing else has, and a glass's lie in the tails of its bands. No energy has vibrations or temperature.", "known_errors": "Against 10 measured activation energies of H₂'s reaction with dangling bonds and of the H's loss, with zero-point terms, HSE06 was 0.35 eV off on average (16% of their size). That missed our marks, but beat predicting no change between like cases. The others' mean misses were: HISS 0.36 eV (17%), r²SCAN 0.39 eV (18%). At the Si and Ge of a channel, its barriers counted from H₂ in the gas were on average 0.33 eV too low (21%), and its energies to free an H atom 0.48 eV too high (18%). Some of the measured barriers count from H₂ dissolved in the oxide, which could move that first error by 0.1 eV (6%) either way. Those are all in Si, SiGe, SiC or SiO₂, and no other material's, passivant's or step's energy was checked. r²SCAN's anharmonic X–H stretches were on average 2.6% from 12 measured ones, some of them on free surfaces. That failed our check, as it did no better between like cases than predicting no change. Against 10 measured levels of dangling bonds at Si and SiC under SiO₂, HSE06 was 0.58 eV off on average (28% of the gap). That failed our check, as it did no better between like cases than predicting no change. On Si its +1/0 levels were on average 0.31 eV too low (28%), and its 0/−1 levels 0.13 eV too high (12%). On SiC those of a C adatom over a second-layer C, which may not be the measured centre, were 2.01 eV too high (62%). On the hollow site, which was tried afterwards, its +1/0 level was 0.43 eV too low (13%), and its 0/−1 level 0.92 eV too high (28%). Against 46 measured levels of main-group defects in bulk crystals, placed in the middle of such stacks' channels, HSE06 gave a value for 43, and was 0.13 eV off on average (7% of the gap). That missed our marks, but beat predicting no change between like cases. Against 24 measured levels of transition metals placed likewise, HSE06 was 0.18 eV off on average (13% of the gap). That passed our check. Against 9 measured levels in insulators, which are less surely assigned, HSE06 gave a value for 7, and was 0.54 eV off on average (8% of the insulator's calculated gap), mostly too low. That missed our marks, but beat predicting no change between like cases. Against 36 measured valence offsets at insulators, HSE06 was 0.73 eV off on average (36% of their size), mostly too low. That missed our marks, but beat predicting no change between like cases. HSE06's isotropic hyperfine couplings were a median of 22% from 9 measured ones. That missed our marks, but beat predicting no change between like cases. This stack's HSE06 barrier for holes from Al₀.₂₅Ga₀.₇₅N into amorphous Si₃N₄, at its (0001) face, is 0.83 eV (19% of the latter layer's calculated gap) under one laboratory's measurement. This stack's HSE06 barrier for electrons from Al₀.₂₅Ga₀.₇₅N into amorphous Si₃N₄, at its (0001) face, is 0.70 eV (94%) over one laboratory's measurement. At the nitride's K centre (a dangling bond on Si with three N behind it), HSE06 had the neutral's spin on that Si, as measured, at 6 of 6 sites, and the measured negative U at 2 of 6 sites (with no value at 1). The mean of its two levels was 1.22 eV too low (27% of the gap). This is no independent check. A 4×4 k-mesh moved r²SCAN's formation energies of seven defects by up to 0.03 eV (about 1%) in a stack on Si that is 12 Å wide, and a Si vacancy's by 0.18 eV (about 5%) in one of 11 Å. The search for forms had one round unless the method says two, and it can miss a lower one, above all in a glass. After one round, a harder search put some charge over 0.1 eV lower in r²SCAN in 18 of 70 random defects, by 0.55 eV on average (19% of those formation energies) and up to 1.3. After two, a third round did so in 8 of 50 others, by 0.47 eV on average (23% of those formation energies) and up to 1.0. A state with fewer than two unpaired electrons had our DFT code's light search for lower electronic states, and its standard one lowered none of 180 such states. In 139 defects, VASP's r²SCAN levels on the same structures differed by 0.02 eV on average (0.8% of the first layer's HSE06 gap). In 73 cases drawn at random, a wider search from another seed found a passivated form over 0.1 eV lower in r²SCAN for 21, by up to 3.44 eV (74% of its binding energy). In 69 cases, VASP's r²SCAN binding energy on the same structures differed by 0.03 eV on average (0.5%).", "notes": ["In HSE06's charge +4 the passivant has left the vacancy's neighbours, and bonds only to N242. That charge's energies and levels are those of the open vacancy with the passivant beside it.", "In HSE06's charge +3 the passivant has left the vacancy's neighbours, and bonds only to N253. That charge's energies and levels are those of the open vacancy with the passivant beside it.", "In HSE06's charge +2 the passivant has left the vacancy's neighbours, and bonds only to N243. That charge's energies and levels are those of the open vacancy with the passivant beside it.", "In HSE06's charge +1 the passivant has left the vacancy's neighbours, and bonds only to N253. That charge's energies and levels are those of the open vacancy with the passivant beside it.", "The lone interstitial: In HSE06's charge +1 it brings the new bonds N5–Al50 and N65–H293. In HSE06's charge −1 it brings the new bonds Al50–H293, Al51–H293 and Al56–H293.", "In HSE06 the valence band of amorphous Si₃N₄ reaches into the gap of Al₀.₂₅Ga₀.₇₅N, to 0.75 eV, so a level or a Fermi level under that lies in that band.", "With the passivant: In charge +3 the atoms ended in different forms in HSE06 and r²SCAN, so part of their difference is one of structure.", "With the passivant: In charge +4 it lies 3.0 Å into the amorphous Si₃N₄ from interface 1, the metal face, (0001), of Al₀.₂₅Ga₀.₇₅N under Si₃N₄.", "With the passivant: In charge +3 it lies 1.5 Å into the amorphous Si₃N₄ from interface 1, the metal face, (0001), of Al₀.₂₅Ga₀.₇₅N under Si₃N₄.", "With the passivant: In charge +2 it lies 1.3 Å into the amorphous Si₃N₄ from interface 1, the metal face, (0001), of Al₀.₂₅Ga₀.₇₅N under Si₃N₄.", "With the passivant: In charge +1 it lies 1.6 Å into the amorphous Si₃N₄ from interface 1, the metal face, (0001), of Al₀.₂₅Ga₀.₇₅N under Si₃N₄.", "With the passivant: At a level outside the gap of Al₀.₂₅Ga₀.₇₅N, one of the two charges would in time give its carrier to those bands. It stays at the defect here, since this thin cell's gap is wider or its own atoms hold it."], "conventions": "Edges, levels and orbitals count from each functional's own valence edge of Al₀.₂₅Ga₀.₇₅N, where that layer comes nearest to the bare defect, though a lone interstitial inside that layer counts from the edge at its own place. A built-in field makes that edge vary with depth, which moves any energy that changes the charge. A binding energy is what it takes to remove the passivant, and a reaction energy is negative where passivation gives energy off. An energy at an edge or at mid-gap has the Fermi level there in Al₀.₂₅Ga₀.₇₅N, and each defect in its lowest held charge. Atoms keep their numbers in the clean stack, added ones follow those, and z runs across the layers. Each near atom is at its periodic image nearest the defect, so a bond may cross the cell's edge. An IAO charge is an atom's charge in our DFT code's intrinsic atomic orbitals.", "band_edges_eV": {"HSE06": {"Al₀.₂₅Ga₀.₇₅N": {"valence": 0.0, "conduction": 3.72}, "amorphous Si₃N₄": {"valence": 0.75, "conduction": 5.2}}, "HISS": {"Al₀.₂₅Ga₀.₇₅N": {"valence": 0.0, "conduction": 4.6}, "amorphous Si₃N₄": {"valence": 0.68, "conduction": 5.96}}, "TASK": {"Al₀.₂₅Ga₀.₇₅N": {"valence": 0.0, "conduction": 3.68}, "amorphous Si₃N₄": {"valence": 0.84, "conduction": 5.36}}, "r²SCAN": {"Al₀.₂₅Ga₀.₇₅N": {"valence": 0.0, "conduction": 2.9}, "amorphous Si₃N₄": {"valence": 0.81, "conduction": 4.36}}, "G₀W₀ from HSE06, in the bulk crystal, on HSE06's scale, with no like correction to the defect's levels": {"known_error": "G₀W₀'s edges aren't shown to be better than the hybrids'. It has no vertex terms or vibrations, its gap of Si is 1.41 eV, or 26% over the 1.12 measured at room temperature, and a start from r²SCAN made seven crystals' gaps 6 to 15% narrower.", "Al₀.₂₅Ga₀.₇₅N": {"valence": -0.83, "conduction": 3.66}}}, "binding_energy_eV": {"against a free H atom": {"with both in charge +3": {"HSE06": 3.41, "HISS": 3.4, "r²SCAN": 3.39}, "with both in charge +2": {"HSE06": 4.06, "HISS": 4.05, "r²SCAN": 4.03}, "with both in charge +1": {"HSE06": 1.85, "HISS": 1.79, "r²SCAN": 1.97}, "with both in charge 0": {"HSE06": 2.32, "HISS": 2.45, "r²SCAN": 2.39}, "with both in charge −1": {"HSE06": 1.67, "HISS": 1.76, "r²SCAN": 1.81}, "at the valence edge": {"HSE06": 3.9, "HISS": 4.34, "r²SCAN": 3.89}, "at mid-gap": {"HSE06": 2.75, "HISS": 2.74, "r²SCAN": 2.62}, "at the conduction edge": {"HSE06": 2.08, "HISS": 1.87, "r²SCAN": 2.39}}, "against interstitial H, as found at one place 5.8 Å into the Al₀.₂₅Ga₀.₇₅N": {"at the valence edge, where HSE06 gives that the charge +1": {"r²SCAN": 0.46}, "at the conduction edge, where HSE06 gives that the charge −1": {"HSE06": 0.84, "r²SCAN": 1.34}}}, "reaction_energy_at_mid-gap_eV": {"exchanging atoms with H₂ molecules": {"HSE06": -0.49, "HISS": -0.48, "r²SCAN": -0.28}}, "effect on the gap of Al₀.₂₅Ga₀.₇₅N": {"bare, it has a deep level in the gap; with the passivant, it has a deep level in the gap, but in charge +4, +2 and +1 the passivant has left the vacancy": ["HSE06"], "bare, it has a deep level in the gap; with the passivant, it has a deep level in the gap, but in charge +4 and +2 the passivant has left the vacancy": ["HISS"], "bare, it has a deep level in the gap; with the passivant, it has a deep level in the gap, but in charge +2 the passivant has left the vacancy": ["TASK"], "bare, it has a deep level in the gap; with the passivant, it has a deep level in the gap, but in charge +2 and +1 the passivant has left the vacancy": ["r²SCAN"]}, "lowest_held_charges_as_the_Fermi_level_rises_through_that_gap": {"bare": {"HSE06": ["+3", "+1", "0", "−1"], "HISS": ["+3", "+1", "0", "−1"], "TASK": ["+3", "+1", "0", "−1"], "r²SCAN": ["+3", "+1", "0"]}, "passivated": {"HSE06": ["+4", "+2", "+1", "0"], "HISS": ["+4", "+2", "0"], "TASK": ["+2", "0"], "r²SCAN": ["+2", "+1", "0"]}}, "charge_transition_levels_eV": {"bare": {"+3/+2, which are never the lowest together in HSE06": {"HSE06": 0.74, "HISS": 1.18, "TASK": 0.24, "r²SCAN": 0.14}, "+3/+1": {"HSE06": 0.65, "HISS": 1.08, "TASK": 0.11, "r²SCAN": 0.09}, "+2/+1, which are never the lowest together in HSE06": {"HSE06": 0.55, "HISS": 0.99, "TASK": -0.02, "r²SCAN": 0.04}, "+1/0": {"HSE06": 3.26, "HISS": 3.81, "TASK": 2.85, "r²SCAN": 2.6}, "0/−1": {"HSE06": 3.48, "HISS": 4.02, "TASK": 3.09, "r²SCAN": 2.9}}, "passivated": {"+4/+3, which are never the lowest together in HSE06": {"HSE06": 0.49, "HISS": 0.94, "TASK": -0.02, "r²SCAN": -0.02}, "+4/+2": {"HSE06": 0.29, "HISS": 0.73, "TASK": -0.24, "r²SCAN": -0.26}, "+3/+2, which are never the lowest together in HSE06": {"HSE06": 0.09, "HISS": 0.53, "TASK": -0.46, "r²SCAN": -0.5}, "+2/+1": {"HSE06": 2.76, "HISS": 3.25, "TASK": 2.28, "r²SCAN": 2.09}, "+1/0": {"HSE06": 2.8, "HISS": 3.15, "TASK": 2.16, "r²SCAN": 2.18}, "0/−1": {"HSE06": 4.12, "HISS": 4.71, "TASK": 3.83, "r²SCAN": 3.48}, "−1/−2": {"HSE06": 4.41, "HISS": 5.08, "TASK": 4.11, "r²SCAN": 3.79}}}, "agreement_of_the_functionals": {"spread_of_the_binding_energy_at_mid-gap": "0.13 eV, or 5% of HSE06's binding energy", "all_give_the_reaction_with_the_elements_one_sign": true}, "bare_at_mid-gap_in_HSE06": [{"charge": "+1", "net_spin_moment_mu_B": 0, "atoms": [{"atom": "Ga118", "bonds_angstrom": {"N102": 1.946, "N104": 1.955, "N101": 1.956}, "bond_angles_degrees": [108.6, 110.1, 111.8], "iao_charge": 0.63, "iao_charge_in_the_clean_stack": 0.85}, {"atom": "Ga147", "bonds_angstrom": {"N238": 1.9, "N134": 1.931, "N131": 1.936}, "bond_angles_degrees": [105.8, 112.6, 113.4], "iao_charge": 0.67, "iao_charge_in_the_clean_stack": 0.84}, {"atom": "Ga146", "bonds_angstrom": {"N243": 1.911, "N128": 1.922, "N130": 1.951}, "bond_angles_degrees": [105.9, 108.5, 118.1], "iao_charge": 0.71, "iao_charge_in_the_clean_stack": 0.86}, {"atom": "Ga149", "bonds_angstrom": {"N253": 1.863, "N135": 1.9, "N123": 1.919}, "bond_angles_degrees": [108.7, 113.0, 118.0], "iao_charge": 0.77, "iao_charge_in_the_clean_stack": 0.84}], "distances_across_the_defect_angstrom": {"Ga118–Ga147": 2.98, "Ga118–Ga146": 3.03, "Ga147–Ga146": 3.09, "Ga118–Ga149": 3.24, "Ga147–Ga149": 3.32, "Ga146–Ga149": 3.37}, "largest_move_of_a_host_atom_angstrom": {"within 5 Å": 0.16, "beyond": 0.05}, "localised_orbitals": [{"eV": 3.65, "spin": "both", "filling": 0.0, "share_on_the_near_atoms": 0.69, "largest_shares": {"Ga149": 0.2, "N135": 0.06, "Ga118": 0.05}}, {"eV": 4.14, "spin": "both", "filling": 0.0, "share_on_the_near_atoms": 0.67, "largest_shares": {"Ga147": 0.17, "Ga149": 0.1, "Ga146": 0.08, "Ga118": 0.06}}, {"eV": 4.19, "spin": "both", "filling": 0.0, "share_on_the_near_atoms": 0.37, "largest_shares": {"Ga147": 0.07, "Ga118": 0.06, "Ga146": 0.06, "Ga149": 0.03}}], "included_correction_for_periodic_images_eV": 0.12}], "passivated_in_HSE06": [{"charge": "+4", "net_spin_moment_mu_B": 0, "atoms": [{"atom": "H293", "bonds_angstrom": {"N242": 1.013}, "iao_charge": 0.32}], "new_bonds_angstrom": {"N242–H293": 1.01}, "largest_move_of_a_host_atom_angstrom": {"within 5 Å": 0.49, "beyond": 0.49}, "localised_orbitals": [{"eV": 1.5, "spin": "both", "filling": 0.0, "share_on_the_near_atoms": 0.68, "largest_shares": {"Ga146": 0.15, "Ga147": 0.15, "Ga118": 0.1}}], "included_correction_for_periodic_images_eV": 1.61}, {"charge": "+3", "net_spin_moment_mu_B": 1, "atoms": [{"atom": "H293", "bonds_angstrom": {"N253": 1.026}, "iao_charge": 0.32}], "new_bonds_angstrom": {"N253–H293": 1.03}, "largest_move_of_a_host_atom_angstrom": {"within 5 Å": 0.21, "beyond": 0.23}, "hirshfeld_spins": {"Ga149": 0.17, "Ga118": 0.11}, "hyperfine_couplings_MHz": [{"atom": "Ga149", "isotope": "Ga-69", "isotropic": 190.6, "principal_values": [153.0, 153.7, 265.1]}, {"atom": "Ga146", "isotope": "Ga-69", "isotropic": 54.8, "principal_values": [29.3, 30.8, 104.4]}, {"atom": "Ga147", "isotope": "Ga-69", "isotropic": 29.8, "principal_values": [5.1, 6.4, 77.8]}, {"atom": "Ga118", "isotope": "Ga-69", "isotropic": -48.4, "principal_values": [-66.8, -66.6, -11.8]}], "included_correction_for_periodic_images_eV": 1.0}, {"charge": "+2", "net_spin_moment_mu_B": 0, "atoms": [{"atom": "H293", "bonds_angstrom": {"N243": 1.031}, "iao_charge": 0.31}], "new_bonds_angstrom": {"N243–H293": 1.03}, "largest_move_of_a_host_atom_angstrom": {"within 5 Å": 0.24, "beyond": 0.11}, "included_correction_for_periodic_images_eV": 0.46, "near_atoms_angstrom": {"Ga149": [1.54, -0.37, 0.26], "Ga147": [-1.79, 0.27, 0.17], "N135": [1.83, 1.45, -0.15], "N134": [-1.28, 2.04, -0.32], "N253": [1.24, -0.54, 2.09], "Ga118": [-0.44, -0.99, -2.33], "N238": [-1.76, -0.07, 2.04], "Ga146": [-0.83, -2.62, 0.01], "Ga150": [0.39, 2.72, 0.41], "Si198": [-0.33, -0.81, 2.66], "N104": [1.35, -0.43, -2.82], "Ga120": [1.83, 1.38, -2.19], "N123": [2.74, -1.69, -0.42], "N243": [-0.67, -2.53, 2.08], "Ga119": [-1.3, 2.08, -2.29], "N102": [-1.78, 0.28, -2.87], "H293": [-1.66, -2.72, 2.3]}}, {"charge": "+1", "net_spin_moment_mu_B": 1, "atoms": [{"atom": "H293", "bonds_angstrom": {"N253": 1.023}, "iao_charge": 0.31}, {"atom": "Ga149", "bonds_angstrom": {"N135": 1.936, "N123": 1.978, "N253": 2.026}, "bond_angles_degrees": [101.7, 104.6, 113.5], "iao_charge": 0.54, "iao_charge_in_the_clean_stack": 0.84}], "new_bonds_angstrom": {"N253–H293": 1.02}, "largest_move_of_a_host_atom_angstrom": {"within 5 Å": 0.19, "beyond": 0.15}, "hirshfeld_spins": {"Ga149": 0.28, "Ga146": 0.14, "Ga118": 0.07, "N135": 0.07}, "hyperfine_couplings_MHz": [{"atom": "Ga149", "isotope": "Ga-69", "isotropic": 2272.6, "principal_values": [2202.2, 2206.2, 2409.5]}, {"atom": "Ga146", "isotope": "Ga-69", "isotropic": 894.8, "principal_values": [861.3, 863.8, 959.4]}, {"atom": "Ga118", "isotope": "Ga-69", "isotropic": 183.6, "principal_values": [167.7, 170.7, 212.5]}, {"atom": "Ga147", "isotope": "Ga-69", "isotropic": -136.9, "principal_values": [-152.4, -139.3, -118.9]}], "localised_orbitals": [{"eV": 2.28, "spin": "up", "filling": 1.0, "share_on_the_near_atoms": 0.41, "largest_shares": {"Ga149": 0.26, "Ga146": 0.14, "Ga118": 0.08, "N135": 0.07}}, {"eV": 3.57, "spin": "down", "filling": 0.0, "share_on_the_near_atoms": 0.38, "largest_shares": {"Ga149": 0.22, "Ga146": 0.12, "Ga118": 0.07, "N135": 0.06}}]}, {"charge": "0", "net_spin_moment_mu_B": 0, "atoms": [{"atom": "H293", "bonds_angstrom": {"Ga149": 1.614, "Ga147": 1.795}, "bond_angles_degrees": [159.7], "iao_charge": -0.18}], "new_bonds_angstrom": {"Ga118–Ga146": 2.64, "Ga147–H293": 1.79, "Ga149–H293": 1.61}, "largest_move_of_a_host_atom_angstrom": {"within 5 Å": 0.32, "beyond": 0.09}, "localised_orbitals": [{"eV": 1.42, "spin": "both", "filling": 1.0, "share_on_the_near_atoms": 0.67, "largest_shares": {"Ga146": 0.19, "Ga118": 0.17, "H293": 0.12, "N101": 0.08}}], "included_correction_for_periodic_images_eV": 0.0}, {"charge": "−1", "net_spin_moment_mu_B": 1, "atoms": [{"atom": "H293", "bonds_angstrom": {"Ga149": 1.642, "Ga147": 1.724}, "bond_angles_degrees": [160.3], "iao_charge": -0.14}], "new_bonds_angstrom": {"Ga118–Ga146": 2.53, "Ga147–H293": 1.72, "Ga149–H293": 1.64}, "largest_move_of_a_host_atom_angstrom": {"within 5 Å": 0.33, "beyond": 0.1}, "hirshfeld_spins": {"Ga147": 0.21, "Ga149": 0.15, "Ga118": 0.08, "Ga146": 0.07}, "hyperfine_couplings_MHz": [{"atom": "Ga147", "isotope": "Ga-69", "isotropic": 1886.4, "principal_values": [1826.5, 1828.3, 2004.6]}, {"atom": "Ga149", "isotope": "Ga-69", "isotropic": 1127.6, "principal_values": [1083.2, 1086.8, 1212.7]}, {"atom": "Ga146", "isotope": "Ga-69", "isotropic": -98.8, "principal_values": [-115.7, -102.7, -78.1]}, {"atom": "H293", "isotope": "H-1", "isotropic": -47.3, "principal_values": [-63.7, -59.0, -19.0]}], "localised_orbitals": [{"eV": 1.85, "spin": "up", "filling": 1.0, "share_on_the_near_atoms": 0.67, "largest_shares": {"Ga146": 0.18, "Ga118": 0.17, "H293": 0.14, "N101": 0.09}}, {"eV": 1.97, "spin": "down", "filling": 1.0, "share_on_the_near_atoms": 0.67, "largest_shares": {"Ga146": 0.19, "Ga118": 0.17, "N101": 0.09}}, {"eV": 3.77, "spin": "up", "filling": 1.0, "share_on_the_near_atoms": 0.76, "largest_shares": {"Ga147": 0.17, "Ga149": 0.12, "H293": 0.12, "Ga118": 0.07}}], "included_correction_for_periodic_images_eV": 0.1}, {"charge": "−2", "net_spin_moment_mu_B": 0, "atoms": [{"atom": "H293", "bonds_angstrom": {"Ga149": 1.673, "Ga146": 1.756}, "bond_angles_degrees": [138.5], "iao_charge": -0.14}], "new_bonds_angstrom": {"Ga118–Ga147": 2.58, "Ga146–H293": 1.76, "Ga149–H293": 1.67}, "largest_move_of_a_host_atom_angstrom": {"within 5 Å": 0.41, "beyond": 0.09}, "localised_orbitals": [{"eV": 2.62, "spin": "both", "filling": 1.0, "share_on_the_near_atoms": 0.66, "largest_shares": {"Ga147": 0.18, "H293": 0.18, "Ga118": 0.12, "N102": 0.08}}, {"eV": 3.72, "spin": "both", "filling": 1.0, "share_on_the_near_atoms": 0.72, "largest_shares": {"Ga149": 0.15, "Ga146": 0.11, "Ga147": 0.09, "Ga118": 0.09}}], "included_correction_for_periodic_images_eV": 0.44}], "hydrogen's_vibrations_in_r²SCAN": {"charge": "+2", "stretches_with_only_that_bond's_atoms_moving_per_cm": [{"bond": "N243–H293", "length_angstrom": 1.033, "with_H": {"harmonic": 3168, "anharmonic_fundamental": 2935}, "with_D": {"harmonic": 2315, "anharmonic_fundamental": 2191}}], "harmonic_modes_of_its_H_with_all_other_atoms_held_per_cm": [940, 1176, 3070], "their_zero_point_energy_eV": {"H": 0.321, "D": 0.227}}, "higher_forms_with_the_passivant": {"charge +4": {"HSE06": [{"eV_higher": 0.18, "net_spin_moment_mu_B": 0, "new_bonds_angstrom": {"N253–H293": 1.03}}], "r²SCAN": [{"eV_higher": 0.17, "net_spin_moment_mu_B": 0, "new_bonds_angstrom": {"N253–H293": 1.03}}, {"eV_higher": 0.37, "net_spin_moment_mu_B": 0, "new_bonds_angstrom": {"N243–H293": 1.04}}, {"eV_higher": 1.01, "net_spin_moment_mu_B": 0, "new_bonds_angstrom": {"N238–H293": 1.03}}, {"eV_higher": 1.47, "net_spin_moment_mu_B": 0, "new_bonds_angstrom": {"N73–Ga118": 2.21, "N104–H293": 1.03}, "broken_bonds_angstrom": {"Ga89–N104": 2.74}}]}, "charge +3": {"HSE06": [{"eV_higher": 0.09, "net_spin_moment_mu_B": 1, "new_bonds_angstrom": {"N242–H293": 1.01}}]}, "charge +2": {"HSE06": [{"eV_higher": 0.4, "net_spin_moment_mu_B": 0, "new_bonds_angstrom": {"N242–H293": 1.01}}], "r²SCAN": [{"eV_higher": 0.39, "net_spin_moment_mu_B": 0, "new_bonds_angstrom": {"N242–H293": 1.02}}, {"eV_higher": 0.58, "net_spin_moment_mu_B": 0, "new_bonds_angstrom": {"Ga118–Ga147": 2.82, "N238–H293": 1.02}}, {"eV_higher": 0.65, "net_spin_moment_mu_B": 0}, {"eV_higher": 1.26, "net_spin_moment_mu_B": 0, "new_bonds_angstrom": {"Ga118–Ga147": 2.8, "N130–H293": 1.02, "Ga146–N290": 1.97}, "broken_bonds_angstrom": {"N130–Ga146": 3.3}}, {"eV_higher": 1.8, "net_spin_moment_mu_B": 0, "new_bonds_angstrom": {"N104–H293": 1.02, "Ga118–Ga146": 2.69, "Ga118–Ga147": 2.72, "Ga118–H293": 1.93}, "broken_bonds_angstrom": {"N104–Ga118": 2.82}}]}, "charge +1": {"r²SCAN": [{"eV_higher": 0.05, "net_spin_moment_mu_B": 1, "new_bonds_angstrom": {"Ga118–Ga146": 2.7, "N243–H293": 1.03}}, {"eV_higher": 0.58, "net_spin_moment_mu_B": 1, "new_bonds_angstrom": {"Ga147–H293": 1.9, "Ga149–H293": 1.71}}, {"eV_higher": 0.64, "net_spin_moment_mu_B": 1, "new_bonds_angstrom": {"Ga118–H293": 1.85, "Ga146–H293": 1.72}}, {"eV_higher": 0.68, "net_spin_moment_mu_B": 1, "new_bonds_angstrom": {"Ga118–Ga147": 2.73, "N238–H293": 1.02}}, {"eV_higher": 1.38, "net_spin_moment_mu_B": 1, "new_bonds_angstrom": {"N104–H293": 1.02, "Ga118–Ga146": 2.6, "Ga118–Ga147": 2.63, "Ga118–H293": 1.93}, "broken_bonds_angstrom": {"N104–Ga118": 2.92}}, {"eV_higher": 1.68, "net_spin_moment_mu_B": 1, "new_bonds_angstrom": {"Ga118–H293": 1.87, "Ga147–H293": 1.89}}]}, "charge 0": {"r²SCAN": [{"eV_higher": 0.25, "net_spin_moment_mu_B": 0, "new_bonds_angstrom": {"Ga118–Ga146": 2.59, "Ga147–Ga149": 2.69, "N253–H293": 1.02}}, {"eV_higher": 0.29, "net_spin_moment_mu_B": 0, "new_bonds_angstrom": {"Ga118–Ga149": 2.7, "Ga146–H293": 1.6, "Ga147–H293": 1.77}}, {"eV_higher": 0.4, "net_spin_moment_mu_B": 0, "new_bonds_angstrom": {"Ga118–H293": 1.73, "Ga146–H293": 1.63, "Ga147–Ga149": 2.72}}, {"eV_higher": 1.01, "net_spin_moment_mu_B": 0, "new_bonds_angstrom": {"Ga118–Ga146": 2.63, "Ga118–Ga147": 2.76, "Ga147–Ga149": 2.65, "N238–H293": 1.02}}, {"eV_higher": 1.2, "net_spin_moment_mu_B": 0, "new_bonds_angstrom": {"N104–H293": 1.02, "Ga118–Ga146": 2.55, "Ga118–Ga147": 2.54, "Ga118–Ga149": 2.67, "Ga118–H293": 1.92}, "broken_bonds_angstrom": {"N104–Ga118": 2.93}}]}, "charge −1": {"r²SCAN": [{"net_spin_moment_mu_B": 1, "new_bonds_angstrom": {"Ga118–Ga147": 2.53, "Ga146–H293": 1.73, "Ga149–H293": 1.63}}, {"eV_higher": 0.27, "net_spin_moment_mu_B": 1, "new_bonds_angstrom": {"Ga118–Ga149": 2.61, "Ga146–H293": 1.62, "Ga147–H293": 1.72}}]}, "charge −2": {"HSE06": [{"eV_higher": 0.1, "net_spin_moment_mu_B": 0, "new_bonds_angstrom": {"Ga118–Ga146": 2.52, "Ga146–Ga147": 2.79, "Ga147–H293": 1.63, "Ga149–H293": 1.67}}], "r²SCAN": [{"eV_higher": 0.07, "net_spin_moment_mu_B": 0, "new_bonds_angstrom": {"Ga118–Ga146": 2.51, "Ga146–Ga147": 2.79, "Ga147–H293": 1.63, "Ga149–H293": 1.66}}, {"eV_higher": 0.18, "net_spin_moment_mu_B": 0, "new_bonds_angstrom": {"Ga118–Ga149": 2.66, "Ga146–H293": 1.67, "Ga147–Ga149": 2.85, "Ga147–H293": 1.62}}]}}, "charges_tried_and_not_held_with_the_passivant": {"r²SCAN": {"−3": "the charge or a change of bonds went elsewhere in the stack", "−4": "the charge or a change of bonds went elsewhere in the stack"}}, "run_times": ["r²SCAN relaxation in our DFT code, 99 runs (291 to 293 atoms): 58 to 2,251 s each on 16 vCPUs (AMD EPYC, AMD EPYC 9755, Intel Xeon, Intel Xeon 6975P-C, Intel Xeon Platinum 8259CL).", "search of the defect's forms with the learned potential PET-MAD, 6 runs (291 to 293 atoms): 230 to 420 s each on 16 vCPUs (AMD EPYC, Intel Xeon).", "r²SCAN single point with a search for lower states in our DFT code, 17 runs (291 to 293 atoms): 128 to 984 s each on 16 vCPUs (AMD EPYC, AMD EPYC 9755, Intel Xeon, Intel Xeon 6975P-C).", "r²SCAN rough single points on the proposed forms in our DFT code, 17 runs (291 to 293 atoms): 68 to 405 s each on 16 vCPUs (AMD EPYC, AMD EPYC 9755, Intel Xeon).", "relaxations with a learned potential, and not DFT, 27 runs (291 to 293 atoms): 5 to 17 s each on one shared H100.", "HSE06 relaxation in our DFT code, 9 runs (291 to 292 atoms): 342 to 1,197 s each on 16 vCPUs (AMD EPYC, Intel Xeon, Intel Xeon 6975P-C).", "HSE06 single point with a search for lower states in our DFT code, 4 runs (292 to 293 atoms): 33 to 58 s each on one H200.", "HSE06 relaxation in our DFT code, 6 runs (291 to 292 atoms): 438 to 1,294 s each on 32 vCPUs (AMD EPYC, Intel Xeon).", "HSE06 single point with a search for lower states in our DFT code, 5 runs (291 atoms): 684 to 886 s each on 32 vCPUs (AMD EPYC, Intel Xeon).", "HSE06 single point with a search for lower states in our DFT code, 8 runs (292 atoms): 36 to 56 s each on one H100.", "r²SCAN relaxation in our DFT code, 10 runs (291 to 292 atoms): 12 to 31 s each on one H100.", "HSE06 relaxation in our DFT code, 5 runs (291 to 292 atoms): 19 to 33 s each on one H100.", "r²SCAN single point with a search for lower states in our DFT code, 2 runs (292 atoms): 12 to 16 s each on one H100.", "HISS single point with a search for lower states in our DFT code, 5 runs (291 atoms): 1,173 to 1,527 s each on 32 vCPUs (AMD EPYC 9755, Intel Xeon).", "HISS single point with a search for lower states in our DFT code (292 atoms): 59 s on one H200.", "TASK single point with a search for lower states in our DFT code, 6 runs (291 to 292 atoms): 134 to 635 s each on 16 vCPUs (AMD EPYC, AMD EPYC 9755, Intel Xeon 6975P-C, Intel Xeon Platinum 8488C).", "HISS single point with a search for lower states in our DFT code, 7 runs (292 atoms): 50 to 82 s each on one H100.", "TASK single point with a search for lower states in our DFT code, 7 runs (292 atoms): 13 to 19 s each on one H100.", "r²SCAN displacements of hydrogen in our DFT code (292 atoms): 709 s on 16 vCPUs (AMD EPYC 9755).", "HSE06 relaxation in our DFT code, 5 runs (293 atoms): 14 to 27 s each on one H200."]}